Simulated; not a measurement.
{"material": "amorphous Ti₅₀Zr₃₅Ta₁₅ oxide", "nominal_atomic_percent": {"O": 67.48, "Ta": 4.88, "Ti": 16.26, "Zr": 11.38}, "how_its_cells_were_made": "The learned potential PET-MAD-S 1.6 cooled 6 melts of about 100 atoms (starting temperature 3500 to 4200 K) at 77 to 230 K/ps, with its pressure corrected to DFT's, to 45% of their starting temperature, and then to 300 K in a few ps. VASP, in r²SCAN+rVV10 without spin, then relaxed each glass's atoms and volume at 0 K. Springs kept the hot anions from pairing. So fast a quench leaves more disorder than a real glass has, and the composition may really crystallise or unmix.", "cell": "Number 6 of 6. One cell's values scatter about the glass's.", "atoms_in_the_cell": {"O": 69, "Ta": 6, "Ti": 16, "Zr": 11}, "structure": {"method": "A learned potential's quench, last relaxed in r²SCAN+rVV10 by our DFT code.", "cubic_cell_side_angstrom": 10.626, "positions_angstrom": {"O": [[0.6, 10.2, 5.68], [1.24, 9.89, 2.53], [7.61, 7.87, 1.15], [7.26, 7.83, 8.57], [3.56, 6.83, 2.27], [8.13, 1.28, 3.95], [3.58, 4.4, 1.27], [5.74, 5.64, 2.6], [3.88, 10.45, 3.64], [2.97, 2.7, 9.03], [5.62, 2.83, 6.81], [0.67, 3.52, 8.88], [10.09, 7.72, 2.67], [9.43, 7.63, 5.65], [3.3, 9.2, 6.37], [2.69, 1.55, 2.31], [10.19, 1.45, 8.51], [8.36, 5.83, 2.78], [8.2, 3.55, 8.8], [2.11, 0.7, 7.8], [3.92, 0.57, 9.99], [1.32, 7.66, 6.5], [7.29, 6.87, 4.64], [7.37, 0.28, 1.64], [9.64, 8.74, 10.62], [7.53, 3.29, 0.93], [6.86, 4.57, 5.69], [4.29, 6.68, 7.3], [9.18, 5.12, 6.44], [10.44, 5.12, 4.11], [5.07, 1.67, 2.01], [1.6, 2.27, 0.4], [5.8, 0.78, 4.43], [10.58, 1.56, 3.25], [2.5, 8.49, 0.66], [7.57, 10.61, 9.1], [9.28, 9.74, 4.01], [3.11, 5.24, 9.49], [5.2, 8.94, 8.75], [0.34, 2.73, 5.82], [3.53, 1.24, 5.62], [2.52, 8.95, 8.87], [6.88, 5.97, 10.25], [0.09, 9.34, 8.37], [0.98, 5.06, 6.93], [2.1, 8.06, 4.17], [4.7, 5.85, 5.07], [8.27, 9.96, 6.48], [2.46, 3.4, 3.96], [4.8, 9.51, 1.36], [10.06, 3.67, 1.76], [5.33, 3.0, 9.93], [1.0, 0.0, 10.39], [5.42, 0.26, 7.16], [9.64, 0.67, 1.03], [8.52, 2.15, 6.33], [9.65, 6.81, 8.55], [4.99, 3.3, 4.1], [9.44, 5.93, 0.35], [5.92, 5.13, 8.27], [1.37, 5.74, 1.71], [2.38, 5.75, 4.79], [4.48, 8.25, 4.4], [1.28, 6.84, 10.03], [8.1, 3.64, 3.83], [6.17, 8.85, 6.01], [7.0, 8.96, 3.32], [3.39, 3.88, 6.85], [4.46, 7.21, 10.34]], "Ta": [[10.17, 5.46, 2.06], [6.88, 4.03, 9.99], [2.8, 6.25, 0.51], [5.17, 4.76, 6.58], [4.0, 9.34, 10.11], [3.34, 7.29, 5.62]], "Ti": [[5.61, 6.95, 8.89], [2.21, 4.36, 8.28], [4.71, 10.03, 5.39], [1.57, 9.64, 7.2], [6.83, 9.71, 7.71], [8.45, 7.13, 10.11], [0.98, 8.6, 9.95], [6.87, 6.93, 2.75], [1.22, 4.24, 5.02], [3.81, 1.82, 3.85], [1.31, 1.66, 9.3], [5.82, 0.08, 2.49], [7.78, 8.71, 5.09], [0.99, 0.91, 1.79], [10.33, 6.59, 6.98], [8.35, 5.26, 4.69]], "Zr": [[9.74, 3.39, 7.48], [6.87, 2.5, 5.09], [8.8, 9.31, 1.99], [4.05, 1.72, 7.52], [9.46, 10.62, 9.62], [3.88, 4.98, 3.31], [8.68, 2.21, 2.21], [9.81, 1.01, 5.11], [0.22, 8.46, 4.42], [3.71, 2.45, 0.55], [3.12, 8.84, 2.64]]}}, "density": {"method": "The volume that VASP's r²SCAN+rVV10 gave after the learned potential's quench.", "known_error": "It was 4% from the measured density (root mean square) in 45 oxide glasses and dense films.", "g_per_cm3": 5.48}, "thermal_conductivity": {"method": "Calculated by the harmonic theory of Allen and Feldman, in r²SCAN+rVV10 without spin, by our plane-wave PAW DFT code. That relaxed the cell's atoms again at its volume, to 0.003 eV/Å, and found its force constants by perturbation theory, at 500 eV and Γ. They were interpolated to 4×4×4 wavevectors, with the long-ranged forces of the Born charges. A mode's diffusivity sums its couplings to the others by the heat flux, and we gave that sum's delta function a Gaussian's standard deviation of 1.2 meV, which is four spacings of the lower half of the modes. The modes have Bose–Einstein statistics, and the structure is frozen at every temperature. Anharmonicity, the long free paths of sound waves, any electrons' heat and a film's interfaces are left out.", "known_error": "It usually reads low, and it failed its check on films. For about 55 bulk oxide glasses at room temperature, it gave a median 0.8 of the measured value, and 0.65 to 1.1 for eight in ten. About a quarter of those were measured as diffusivities, which we multiplied by our own heat capacities. For 19 oxide and nitride films the median was 0.8 too, but that range was 0.5 to 1.6, and it predicted the changes between one laboratory's films no better than assuming none. In–Zn and In–Ga–Zn oxides read 0.45 to 0.75, and no oxide of Hf or Zr could be checked. Other temperatures are nearly unchecked, and the cold values can be much lower still, as Si₃N₄'s was at 100 K.", "at_300_k_w_per_m_k": 1.02, "along_x_y_and_z_at_300_k_w_per_m_k": [1.06, 1.03, 0.974], "by_temperature_w_per_m_k": {"100 K": 0.452, "150 K": 0.666, "200 K": 0.825, "250 K": 0.94, "300 K": 1.02, "400 K": 1.12, "500 K": 1.18, "600 K": 1.22}}, "dielectric_response": {"method": "Perturbation theory in r²SCAN+rVV10 by our DFT code, on a shifted 2×2×2 mesh, with the ions' part from the harmonic modes at Γ. One soft mode can dominate that part in a cell.", "known_error": "These weren't themselves checked against measurements. In 356 oxide cells both constants were a median 2% above those of a method in VASP, whose static constant erred by about 25% against measured oxides. That one was 1.6 to 1.8 times too high for five of nine films with much La or Zr, and only 0.4 to 0.6 of the four highest measured constants, those of Nb₂O₅, SrTa₂O₆, LaLuO₃ and a bismuth borate.", "electronic_dielectric_constant": 5.23, "static_dielectric_constant": 27.6, "mean_born_charges_e": {"O": -2.61, "Ta": 6.35, "Ti": 5.07, "Zr": 5.52}}, "notes_on_the_results": {"remarks": ["1 of the 6 melts showed Bragg peaks at first, and ended amorphous only when cooled again, faster."]}, "run_times": ["r²SCAN+rVV10 relaxation, perturbation theory with a field and Allen–Feldman sums in our DFT code (102 atoms): 504 s on 16 vCPUs (AMD EPYC)."]}